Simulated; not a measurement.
{"film": "Ru", "face": "Ru(10-11)", "precursor": "Ru(chd)(CO)3", "co_reactants": ["O3", "H2"], "abbreviations": {"chd": "1,3-cyclohexadiene, C6H8", "C6H6": "benzene, C6H6"}, "about": "A calculated cycle of thermal atomic layer deposition (ALD), in growth on one face of the film itself, so it says nothing of nucleation on another material. Its values are calculated, and use a measurement only where they say so. The precursor and the process may never have been tried, and volatility wasn't calculated. * marks an adsorbed species, (g) a gas and (s) a solid. Formulas show which atoms are joined, and no multiple bonds.", "caveat": "In rev-vdW-DF2's tests of this slab with Cl, CO and an adatom, a finer k-mesh than the energies' moved an energy of adsorption by up to 0.02 eV (1.0%), a wider cell (where the site was the same) by 0.008 eV (0.4%), and more held layers by 0.09 eV (4.8%), where the percentages are of those energies' mean size.", "series": ["Thermal ALD on Ru(10-11) with O3 and then H2, in which the metal's precursor changes", "Thermal ALD on Ru(10-11) from Ru(chd)(CO)3, in which the co-reactant changes", "Thermal ALD from Ru(chd)(CO)3 and O3 and then H2, in which the film or its face changes"], "conditions": "Ru(chd)(CO)3 at 10 Pa for 2 s, then O3 at 100 Pa for 10 s, then H2 at 100 Pa for 10 s, each followed by 5 s in vacuum.", "method": {"slab": "The slab was cut from the crystal at rev-vdW-DF2's lattice (a = 2.711, c = 4.276 Å), and is 6.5 Å thick, with its lowest 50% of atoms held. In rev-vdW-DF2 its surface energy is 10% above that of the lowest face that was tried, (0001).", "dft": "Plane-wave PAW DFT in our DFT code. Each adsorbed fragment and each step was calculated alone on a slab about 11 to 14 Å wide. Learned potentials proposed poses and paths, and rev-vdW-DF2 gave the structures and the adsorbates' harmonic vibrations. r²SCAN+rVV10, optB88-vdW and RPBE are single points on those. optB88-vdW is close kin to rev-vdW-DF2, so their agreement shows little. RPBE has no dispersion, and can leave a molecule unbound on those structures, which acts as a false barrier to its landing, so its kinetics means little for bulky precursors.", "network": "The steps were listed by rule: the loss of each ligand, the scissions of small fragments, chosen transfers of H and of ligands, and the ways to volatile products. A step outside that list may be faster. A metal complex or silane that any of our cycles doses is taken only in the pose in which it lands, even where a step makes it on the face. Some have a form that is lower by 0.2 to about 2 eV, so such a step can be far too slow. A larger ligand breaks down only by the one or two routes that a rough search with the learned potential PET-MAD found easiest, and takes H in one order. That choice matters: for one Ru precursor, adding other cycles' carbon fragments cut the growth 7 to 600 times, and the precursor's own deposition thousands of times.", "rates": "Harmonic transition-state theory, on the adsorbates' own modes less a saddle's lowest, with those under 50 cm⁻¹ raised to that, and ideal gases with their full entropy. There's no tunnelling, and equivalent paths count once. Diffusion and a molecule's landing in its adsorbed state are assumed to have no barrier. An atom joins or leaves a solid, with no barrier, as a bare adatom. On a flat face a lone one usually lies well above the solid, so the last ligand may leave more easily at a real step or island. A metal atom can also do so with one of the face's O, as at a kink, and in a further run with one halogen. Either can give etching, which may or may not be real. Where DFT's layers of a compound film's own elements, or of Al or Zn, gather into islands, atoms also pass straight between those and the solids, which can speed etching as well as growth, though a step's values are a lone adatom's. Other atoms first have to leave theirs.", "simulation": "Our own mean-field rate equations, with 15 sites a nm² and nothing fitted to measurements, ran from the clean face for up to 100 cycles. Residues can go on building up for thousands, so even a growth that isn't marked as still changing may later fall, or stop. By-products never return, one with a metal, Si or B but no C or H leaves no faster than its vapour pressure in that functional allows (where it isn't also a reactant, and the calculated solids and 100 Pa of O2 can make it up; RPBE's is often many powers of ten above the others', and can give false etching), and the face keeps its structure. In a cycle, residues stay on top and block the face, and a solid that their chemical potentials favour is only noted. The precursor was also run by itself, on the steps that all its cycles on this face share, and once more with its metal's carbides, nitrides, oxides and phosphides free to grow and one atomic layer of the film within reach. Any carbon of its own can also become graphite, with no barrier, in a third such run, and in no other. In those three its own O, and its N except on a nitride, are crowded as its other fragments are. No other solid has a surface of its own, so the model can miss the growth of an oxide that ends a real window. The cycles ended sooner only where they repeated exactly, or were very slow to integrate. Any others are marked as still changing if their deposit varied by over 5% plus 0.005 atoms a nm² in the last 30, unless they swing. A swing's mean can depend on the time steps. Bare foreign adatoms that are under 1e-20 a site name no solid, unless the face also holds islands of them, or bare carbon chains.", "crowding": "A fragment's binding weakens as in DFT's layers of it, or of one with the same two or more atoms other than H, and steeply beyond the densest, which a small cell can make too sharp for a large ligand. Any other, and NH3, is raised by the layer's spreading pressure times its van der Waals footprint, and if it's volatile by at most its binding. Any attraction in DFT's layers is left out, unless single atoms gather into islands. A gas with a calculated vapour pressure counts as volatile above 1e-4 Pa, a sharp switch that can itself start or stop the growth. Only this cycle's own layers lend their curves, so another cycle on this face may crowd the same fragment differently. A molecule that may lie on top of the layer takes almost no room, so one that evaporates slowly can pile up past a layer. A metal complex's saddle is raised as its reactants are, and any other by the mean of its two sides. There are no hydrogen bonds between unlike species, so NH3 and H2O are hindered too much. In 5678 of our rev-vdW-DF2 calculations of a fragment or a saddle in a layer of another, made after this rule was chosen, the mean rise was 0.52 eV, and 0.80 eV by this rule, whose mean error was 0.50 eV (77% of the rises' mean size). 40% of those layers were of O, CO, Cl or F, and 75% on pure metals. A full layer can jam, since a step's products need their whole size in it, which can give a false lack of growth. Growth can be very sensitive to those sizes: making one residue 7% smaller cut one cycle's a hundredfold, and giving fragments that differ only in H their own sizes, in place of one, moved some onsets by over 200 K, in several functionals alike. The model also assumes that H crowds only H, that bare metal atoms crowd only each other, that a co-reactant's own O, N, halogen, Si, B, Al or Zn species crowd only each other (but for O beside a halide or oxide precursor), and that all the rest crowd each other. In DFT's layers those groups do crowd each other. The assumption stands in for a real layer's defects and for reactions on top of it, so the groups' amounts can add up to more than a real face holds. One further run has a single group. Where a layer was calculated in two cells, and its lone fragment binds more strongly in the wider one than in the narrower, that gain is left out, as is any smaller repulsion. Here an adsorbed metal atom with two or more O and nothing else is crowded as those O are, since by its footprint it would take the place of a layer of O. DFT's few cells of such oxides among O crowd them less than that, so their escape may be underestimated."}, "checks_against_measurements": ["This model missed our pass mark against published processes (70% of each outcome right, and temperatures within 50 K, better than guessing their median and 75% in order). So did an earlier version, whose cases guided its changes. It ran at its own doses, on flat faces, and is fitted to no case, but wasn't built blind to any. Growth counted, self-limited or not, at any temperature that the paper tried, unless one foreign solid stayed favoured. The figures are rev-vdW-DF2's. Its new cases are too few for a pass. Of 6 processes that grew the metal, it grew it in 3, but all of those are just old cases with one more dose. In 6 that grew an oxide or a nitride, it grew no metal, but nothing else either. For 7 precursors, its temperatures of decomposition were a mean 219 K from the published ones (42% of the absolute temperature; +162 K with its sign), or 120 K (23%; +40 K) if their carbon can become graphite, against 85 K for guessing their median. Many of the published ones are only upper bounds, and one is disputed. On the old cases, which are no test of the changes, it grew the metal in 19 of the 24 that did (RPBE in 4, and rev-vdW-DF2 in 2 if every adsorbate crowds every other), and wrongly in 3 of the 11 that didn't. It was off by 78 K (16%; +58 K) in 18 lowest reported temperatures of growth, against 47 K for guessing, and by 267 K (50%; +255 K) in 8 of decomposition, or 126 K (24%; +37 K) with graphite, against 86 K. Temperatures outside 50 to 650 °C count as those ends, and without graphite 9 of the 15 precursors didn't decompose below 650 °C. Most of the processes that grew the metal burn the ligands of Ru, Rh or Ir, and none confirms the model's growth from a chloride, or of a silicide or an aluminide.", "The model also missed our pass mark on published processes for Co, Cu, Ni, Pt, W and four nitrides, with no silicide or aluminide among them. They were listed beforehand, but the model was then changed after runs on closely related cycles, and a few weren't calculated. In rev-vdW-DF2 it grew the metal in 13 of 15 that did (7 if every adsorbate crowds every other, and 4 in RPBE), though two of those were only a Cu precursor's own decomposition. The count stayed at 13 until more of nitrogen's steps were added, which made it 14, but that came after these results had been seen, so the gain is no test. It grew the metal in just 2 of 12 more that had been set aside as poorer tests. It grew a conducting nitride in 2 of 10 that did, and only from 450 °C. Of 28 that gave an oxide, another nitride or nothing, it wrongly grew the conductor in 11 (4 with that crowding), and nothing in 14. With O₂ or O₃ as the only co-reactant, all 12 processes of Co, Cu, Ni and W really gave oxides, but it gave the metal in 7. It was off by a mean 122 K (23% of the absolute temperature; +89 K with its sign) in 11 lowest reported temperatures of growth, most of all on the nitrides, against 79 K for guessing their median. In 11 temperatures of decomposition, many only bounds and none on Cu or Ni, it was off by 264 K (51%; +264 K), or 135 K (26%; +84 K) with graphite, against 66 K. Those figures count as 650 °C the 2 that didn't grow below that, and the 7 that didn't decompose (1 with graphite).", "Against the tabulated enthalpies of 26 whole reactions of 12 precursors (halides, carbonyls and RuO₄), for each molecule of precursor, the mean absolute error was 1.57 eV (47% of the mean size) in rev-vdW-DF2, 1.59 (47%) in r²SCAN+rVV10, 1.94 (57%) in optB88-vdW and 1.76 (52%) in RPBE. Every one was too far uphill in every method, so the methods' spread doesn't show this error. VASP repeated three of them in all but RPBE, and was a further 0.05 to 0.36 eV uphill (2% to 13% of the error). In rev-vdW-DF2, 93 differences between them of over 0.3 eV (5.1 on average) were 15% off, and 95% had the right sign. So rev-vdW-DF2 missed our pass mark (0.5 eV and 15%). For 3 that burn two precursors' ligands, the mean absolute error was 5.53 eV (8.9% of the mean size) in rev-vdW-DF2, 4.46 (7.1%) in r²SCAN+rVV10, 5.67 (9.1%) in optB88-vdW and 4.88 (7.8%) in RPBE. So rev-vdW-DF2 missed our pass mark (the same).", "Against 15 barriers of small molecules on Ru, Rh, Ir and NiAl, derived from measurements (three are those of functionals that match molecular beams, one of them RPBE), the mean absolute error was 0.41 eV (46% of the mean size) in rev-vdW-DF2, 0.50 (55%) in r²SCAN+rVV10, 0.35 (39%) in optB88-vdW and 0.16 (18%) in RPBE. On average rev-vdW-DF2 put the 7 from the gas 0.56 eV (77%) too low, the 5 splittings on the surface 0.29 eV (31%) too low and the 3 recombinations 0.28 eV (22%) too high. In rev-vdW-DF2, 29 differences between them of over 0.2 eV (0.87 on average) were 58% off, and 86% had the right sign. So rev-vdW-DF2 missed our pass mark (0.2 eV and 25%, with differences under 50% off and 85% right in sign). RPBE met it. Trends between faces are barely tested. No measured case had a halogen, a precursor or a large ligand, or was on Mo or a silicide.", "Against 9 binding energies of H, O and small molecules on Ru, Rh and Ir, derived from measurements, the mean absolute error was 0.33 eV (29% of the mean size) in rev-vdW-DF2, 0.49 (43%) in r²SCAN+rVV10, 0.33 (29%) in optB88-vdW and 0.29 (25%) in RPBE. In rev-vdW-DF2, all of them were too strong. RPBE's error is mostly that of NH₃ and two alkanes, which it binds too weakly or not at all. In rev-vdW-DF2, 7 differences between them of over 0.2 eV (0.61 on average) were 25% off, and 100% had the right sign. So rev-vdW-DF2 missed our pass mark (0.2 eV and 25%, with differences under 50% off and 85% right in sign). Trends between faces are barely tested. No measured case had a halogen, a precursor or a large ligand, or was on Mo or a compound."], "this_network": {"fragments": 96, "steps": {"with a saddle": 155, "with no saddle on their lowest proposed path": 4, "with an estimated top": 5}, "layers": 11}, "how_steps_are_given": "Each functional's list is the reaction energy and the barrier (electronic, in eV), and log10 of the rate constant per second at 200, 300 and 400 °C. All are for the bare face, and count from reactants that lie apart, so crowding changes them. A rate is the constant times each reactant's coverage, and a landing's is for one site at its dose's pressure. The bonds and the prefactor are rev-vdW-DF2's, and the prefactor goes with the electronic barrier at 300 °C. The lists of fastest steps rank only scissions, chosen transfers and desorption, and not additions or most other reverse steps, which may be faster.", "cycle": {"simulation": "rev-vdW-DF2's at 75 °C", "outcome": "self-limited growth", "its last cycle's balance for each Ru atom, to two figures, without traces but with side reactions, which an endless supply of gas can make huge": "Ru(chd)(CO)3(g) + 5.6e+06 O3(g) + 1.9 H2(g) → Ru(s) + C6H6(g) + 2.8 CO2(g) + 0.23 CO(g) + 8.4e+06 O2(g) + 2.9 H2O(g)", "doubt": "For its gases to leave at 75 °C, the model's crowding has to weaken their binding: O2's by at least 1.2 eV and C6H6's by at least 1.4 eV. On a real face they may stay, or react in another way.", "route": "One closed route along that cycle's net flows, for one unit of Ru. Others run beside it, so its net reaction needn't be the balance. On balance this route takes up no H2.", "net": {"reaction": "Ru(chd)(CO)3(g) + 4/3 O3(g) → Ru(s) + C6H6(g) + 3 CO2(g) + H2O(g)", "electronic energy, and free energy at 200, 300 and 400 °C with each gas at 1 bar, in eV": {"rev-vdW-DF2": [-11.15, -12.69, -13.01, -13.33], "r²SCAN+rVV10": [-11.69, -13.22, -13.55, -13.87], "optB88-vdW": [-11.16, -12.69, -13.02, -13.34], "RPBE": [-11.35, -12.89, -13.21, -13.53]}, "agreement": "The functionals agree on the sign at 300 °C, where they differ by up to 0.54 eV, or 4% of its mean size.", "by_other_methods": {"about": "Enthalpy at 298 K, partly from measurement. The gases and the solid's free atoms are in each method, in Gaussians, with rev-vdW-DF2's vibrations. It has no spin–orbit coupling, whose lowering of a heavy atom would put deposition further downhill. No rate or simulation uses it. Against the tabulated enthalpies of 12 reductions of gaseous halides and oxides by H₂, the mean absolute error was 0.46 eV (20% of the mean size) in ωB97M-V, 0.55 (23%) in ωB97M(2) and 0.35 (15%) in CCSD(T). So ωB97M-V missed our pass mark (0.5 eV and 15%). On the 26 reactions by which the slabs' methods were checked, the mean absolute error was 0.72 eV (21% of the mean size) in ωB97M-V, 0.85 (25%) in ωB97M(2) and 0.32 (9.4%) in CCSD(T). On the 3 that burn ligands, the mean absolute error was 1.68 eV (2.7% of the mean size) in ωB97M-V, 1.68 (2.7%) in ωB97M(2) and 0.32 (2.1%) in CCSD(T) (on the 1 that gave a value). No scored case had Rh or Ir.", "enthalpy_at_25_°C_eV": {"CCSD(T)": -11.66, "ωB97M-V": -12.64, "ωB97M(2)": -11.65}}}, "doses": [{"dose": "Ru(chd)(CO)3", "sum": "Ru(chd)(CO)3(g) → Ru(s) + C6H6(g) + H2(g) + 3 CO*", "steps": [{"step": "Ru(chd)(CO)3(g) → Ru(chd)(CO)3*", "rev-vdW-DF2": [-4.48, 0.0, 3.7, 3.7, 3.6], "r²SCAN+rVV10": [-5.22, 0.0, 3.7, 3.7, 3.6], "optB88-vdW": [-4.17, 0.0, 3.7, 3.7, 3.6], "RPBE": [-1.57, 0.0, 3.7, 3.7, 3.6]}, {"step": "Ru(chd)(CO)3* → Ru(cyclo[CH2CHCHCHCHCH])(CO)3* + H*", "rev-vdW-DF2": [-0.83, 0.29, 11.1, 11.4, 11.7], "r²SCAN+rVV10": [-0.91, 0.31, 10.9, 11.3, 11.5], "optB88-vdW": [-0.8, 0.37, 10.3, 10.8, 11.1], "RPBE": [-0.74, 0.41, 9.9, 10.4, 10.8], "bonds_at_the_saddle": "C–H 1.50 Å", "log10_prefactor": 14.0}, {"step": "Ru(cyclo[CH2CHCHCHCHCH])(CO)3* → Ru(CO)3* + cyclo[CH2CHCHCHCHCH]*", "rev-vdW-DF2": [-0.22, 0.52, 7.9, 8.9, 9.6], "r²SCAN+rVV10": [-0.2, 0.6, 7.0, 8.1, 8.9], "optB88-vdW": [-0.18, 0.44, 8.8, 9.6, 10.2], "RPBE": [-0.15, 0.37, 9.5, 10.2, 10.7], "bonds_at_the_saddle": "Ru–C 2.64 Å", "log10_prefactor": 13.4}, {"step": "cyclo[CH2CHCHCHCHCH]* → C6H6* + H*", "rev-vdW-DF2": [-0.8, 0.26, 10.2, 10.6, 10.9], "r²SCAN+rVV10": [-0.92, 0.22, 10.6, 10.9, 11.1], "optB88-vdW": [-0.66, 0.37, 9.1, 9.7, 10.1], "RPBE": [-0.6, 0.42, 8.5, 9.2, 9.6], "bonds_at_the_saddle": "C–H 1.16 Å", "log10_prefactor": 12.9}, {"step": "C6H6* → C6H6(g)", "rev-vdW-DF2": [2.67, 2.67, -11.5, -6.5, -3.0], "r²SCAN+rVV10": [3.08, 3.08, -15.8, -10.0, -6.0], "optB88-vdW": [2.39, 2.39, -8.5, -4.0, -0.9], "RPBE": [0.83, 0.83, 8.2, 9.7, 10.8], "log10_prefactor": 17.0}, {"step": "Ru(CO)3* → Ru(CO)2* + CO*", "rev-vdW-DF2": [-0.7, 0.04, 12.7, 12.8, 12.9], "r²SCAN+rVV10": [-0.81, 0.02, 13.0, 13.1, 13.1], "optB88-vdW": [-0.61, 0.0, 13.0, 13.1, 13.1], "RPBE": [-0.59, 0.0, 13.0, 13.1, 13.1], "bonds_at_the_saddle": "Ru–C 2.80 Å", "log10_prefactor": 13.2}, {"step": "Ru(CO)2* → Ru(CO)* + CO*", "rev-vdW-DF2": [-0.04, 0.39, 9.2, 9.9, 10.4], "r²SCAN+rVV10": [0.04, 0.43, 8.7, 9.5, 10.1], "optB88-vdW": [-0.06, 0.31, 9.9, 10.5, 11.0], "RPBE": [-0.16, 0.25, 10.6, 11.1, 11.4], "bonds_at_the_saddle": "Ru–C 3.05 Å", "log10_prefactor": 13.3}, {"step": "Ru(CO)* → Ru* + CO*", "rev-vdW-DF2": [-0.08, 0.18, 10.7, 11.1, 11.4], "r²SCAN+rVV10": [-0.01, 0.2, 10.5, 10.9, 11.2], "optB88-vdW": [-0.09, 0.08, 11.8, 12.0, 12.1], "RPBE": [-0.09, 0.04, 12.2, 12.3, 12.4], "bonds_at_the_saddle": "Ru–C 2.91 Å", "log10_prefactor": 12.7}, {"step": "2 H* → H2*, with no saddle by assumption", "note": "Many starts of H2* fell apart as they relaxed on the learned potential PET-MAD, so the simulation lets it split and rejoin with no saddle, beside any path that has one. DFT didn't test that.", "reaction_energy_eV": {"rev-vdW-DF2": 0.81, "r²SCAN+rVV10": 0.92, "optB88-vdW": 0.74, "RPBE": 0.74}}, {"step": "H2* → H2(g)", "rev-vdW-DF2": [0.53, 0.53, 9.0, 9.9, 10.5], "r²SCAN+rVV10": [0.68, 0.68, 7.4, 8.6, 9.4], "optB88-vdW": [0.47, 0.47, 9.6, 10.4, 10.9], "RPBE": [0.32, 0.32, 11.3, 11.8, 12.1], "log10_prefactor": 14.6}, {"step": "Ru* → Ru(s)", "reaction_energy_eV": {"rev-vdW-DF2": -0.82, "r²SCAN+rVV10": -0.86, "optB88-vdW": -0.75, "RPBE": -0.7}}]}, {"dose": "O3", "sum": "4/3 O3(g) + 3 CO* → 3 CO2(g) + O*", "steps": [{"step": "O3(g) → 3 O*", "times": "4/3", "note": "No minimum was found for O3*, whose pieces stand for it.", "rev-vdW-DF2": [-10.74, 0.0, 5.1, 5.0, 5.0], "r²SCAN+rVV10": [-11.52, 0.0, 5.1, 5.0, 5.0], "optB88-vdW": [-10.78, 0.0, 5.1, 5.0, 5.0], "RPBE": [-9.54, 0.0, 5.1, 5.0, 5.0]}, {"step": "CO* + O* → CO2*", "times": "3", "rev-vdW-DF2": [1.28, 1.52, -3.3, -0.5, 1.5], "r²SCAN+rVV10": [1.24, 1.58, -4.0, -1.0, 1.0], "optB88-vdW": [1.27, 1.46, -2.7, 0.1, 2.0], "RPBE": [1.4, 1.51, -3.2, -0.4, 1.6], "bonds_at_the_saddle": "C–O 1.68 Å", "log10_prefactor": 12.9}, {"step": "CO2* → CO2(g)", "times": "3", "rev-vdW-DF2": [0.86, 0.86, 7.4, 9.0, 10.1], "r²SCAN+rVV10": [1.14, 1.14, 4.4, 6.5, 8.0], "optB88-vdW": [0.79, 0.79, 8.1, 9.6, 10.6], "RPBE": [-0.15, 0.0, 13.0, 13.1, 13.1], "log10_prefactor": 16.5}]}, {"dose": "H2", "sum": "H2(g) + O* → H2O(g)", "steps": [{"step": "H2(g) → H2*", "rev-vdW-DF2": [-0.53, 0.0, 5.8, 5.7, 5.7], "r²SCAN+rVV10": [-0.68, 0.0, 5.8, 5.7, 5.7], "optB88-vdW": [-0.47, 0.0, 5.8, 5.7, 5.7], "RPBE": [-0.32, 0.0, 5.8, 5.7, 5.7]}, {"step": "H2* → 2 H*, with no saddle by assumption", "note": "Many starts of H2* fell apart as they relaxed on the learned potential PET-MAD, so the simulation lets it split and rejoin with no saddle, beside any path that has one. DFT didn't test that.", "reaction_energy_eV": {"rev-vdW-DF2": -0.81, "r²SCAN+rVV10": -0.92, "optB88-vdW": -0.74, "RPBE": -0.74}}, {"step": "H* + O* → OH*", "times": "2", "rev-vdW-DF2": [0.59, 1.33, -0.3, 2.1, 3.8], "r²SCAN+rVV10": [0.61, 1.43, -1.4, 1.2, 3.0], "optB88-vdW": [0.55, 1.32, -0.2, 2.1, 3.8], "RPBE": [0.6, 1.34, -0.4, 2.0, 3.7], "bonds_at_the_saddle": "O–H 1.35 Å", "log10_prefactor": 13.8}, {"step": "2 OH* → H2O* + O*", "rev-vdW-DF2": [0.23, 0.61, 6.4, 7.5, 8.3], "r²SCAN+rVV10": [0.36, 0.72, 5.2, 6.5, 7.4], "optB88-vdW": [0.21, 0.56, 6.9, 7.9, 8.6], "RPBE": [-0.07, 0.46, 8.0, 8.8, 9.4], "bonds_at_the_saddle": "O–H 1.05 Å, H–O 1.48 Å", "log10_prefactor": 12.8}, {"step": "H2O* → H2O(g)", "rev-vdW-DF2": [0.65, 0.65, 8.6, 9.6, 10.3], "r²SCAN+rVV10": [0.78, 0.78, 7.3, 8.5, 9.4], "optB88-vdW": [0.66, 0.66, 8.5, 9.6, 10.2], "RPBE": [0.26, 0.26, 12.8, 13.1, 13.1], "log10_prefactor": 15.4}]}]}, "competing_reactions": {"fastest_steps_of_each_reactant_and_ligand": {"Ru(chd)(CO)3*": [{"step": "Ru(chd)(CO)3* → Ru(cyclo[CH2CHCHCHCHCH])(CO)3* + H*", "values": "as above"}, {"step": "Ru(chd)(CO)3* → Ru(chd)(CO)2* + CO*", "note": "Its lowest proposed path had no saddle. Any further barrier is the height of a pose on that path over the lowest one.", "rev-vdW-DF2": [0.17, 10.9, 11.3, 11.5], "r²SCAN+rVV10": [-0.53, 0.29, 9.6, 10.2, 10.6], "optB88-vdW": [0.1, 11.6, 11.9, 12.0], "RPBE": [-0.86, 0.0, 12.8, 12.8, 12.8], "log10_prefactor": 12.8}, {"step": "Ru(chd)(CO)3* → Ru(CO)3* + chd*", "rev-vdW-DF2": [-0.37, 9.7, 10.2, 10.6], "r²SCAN+rVV10": [-0.4, 0.29, 9.6, 10.1, 10.5], "optB88-vdW": [-0.3, 0.21, 10.5, 10.9, 11.1], "RPBE": [-0.23, 0.16, 10.9, 11.2, 11.4], "bonds_at_the_saddle": "Ru–C 2.75 Å", "log10_prefactor": 12.7}, {"step": "Ru(chd)(CO)3* → Ru(chd)(CO)3(g)", "rev-vdW-DF2": [4.48, 4.48, -28.7, -20.2, -14.3], "r²SCAN+rVV10": [5.22, 5.22, -36.5, -26.7, -19.8], "optB88-vdW": [4.17, 4.17, -25.4, -17.5, -12.0], "RPBE": [1.57, 1.57, 2.3, 5.3, 7.5], "log10_prefactor": 19.2}], "H2*": [{"step": "H2* → 2 H*", "rev-vdW-DF2": [-0.81, 0.03, 13.0, 13.1, 13.1], "r²SCAN+rVV10": [-0.92, 0.02, 13.0, 13.1, 13.1], "optB88-vdW": [-0.74, 0.05, 12.9, 12.9, 12.9], "RPBE": [-0.74, 0.04, 13.0, 13.0, 13.0], "bonds_at_the_saddle": "H–H 1.07 Å", "log10_prefactor": 13.3}, {"step": "H2* → H2(g)", "values": "as above"}], "chd*": [{"step": "chd* → cyclo[CH2CHCHCHCHCH]* + H*", "rev-vdW-DF2": [-0.67, 0.0, 13.0, 13.1, 13.1], "r²SCAN+rVV10": [-0.71, 0.03, 13.0, 13.1, 13.1], "optB88-vdW": [-0.68, 0.0, 13.0, 13.1, 13.1], "RPBE": [-0.65, 0.0, 13.0, 13.1, 13.1], "bonds_at_the_saddle": "C–H 1.39 Å", "log10_prefactor": 13.1}, {"step": "chd* → chd(g)", "rev-vdW-DF2": [2.73, 2.73, -10.9, -5.7, -2.2], "r²SCAN+rVV10": [3.18, 3.18, -15.7, -9.7, -5.5], "optB88-vdW": [2.5, 2.5, -8.4, -3.7, -0.4], "RPBE": [0.89, 0.89, 8.7, 10.4, 11.6], "log10_prefactor": 18.3}], "CO*": [{"step": "CO* → C* + O*", "rev-vdW-DF2": [-0.78, 1.51, -3.3, -0.5, 1.4], "r²SCAN+rVV10": [-0.95, 1.5, -3.2, -0.5, 1.4], "optB88-vdW": [-0.69, 1.59, -4.1, -1.3, 0.8], "RPBE": [-0.52, 1.73, -5.6, -2.5, -0.3], "bonds_at_the_saddle": "C–O 1.76 Å", "log10_prefactor": 12.7}, {"step": "CO* → CO(g)", "rev-vdW-DF2": [2.19, 2.19, -6.9, -2.9, -0.2], "r²SCAN+rVV10": [2.37, 2.37, -8.8, -4.5, -1.5], "optB88-vdW": [2.07, 2.07, -5.6, -1.8, 0.7], "RPBE": [1.63, 1.63, -0.9, 2.0, 4.0], "log10_prefactor": 16.3}]}, "the_precursor_alone": {"about": "One dose and purge of the precursor on the clean face at 400 °C, in rev-vdW-DF2's simulation.", "gases_given_off_less_taken_up_per_nm2": {"CO(g)": 190000, "Ru(chd)(CO)3(g)": -64000, "H2(g)": 64000, "C6H6(g)": 64000, "chd(g)": 310}, "left_on_each_nm2": {"CCHCHC*": 4.4, "C2*": 0.094}, "one_of_its_routes": "Ru(chd)(CO)3(g) → Ru(s) + C6H6(g) + 3 CO(g) + H2(g)", "steps": [{"step": "Ru(chd)(CO)3(g) → Ru(chd)(CO)3*", "values": "as above"}, {"step": "Ru(chd)(CO)3* → Ru(cyclo[CH2CHCHCHCHCH])(CO)3* + H*", "values": "as above"}, {"step": "Ru(cyclo[CH2CHCHCHCHCH])(CO)3* → Ru(CO)3* + cyclo[CH2CHCHCHCHCH]*", "values": "as above"}, {"step": "cyclo[CH2CHCHCHCHCH]* → C6H6* + H*", "values": "as above"}, {"step": "C6H6* → C6H6(g)", "values": "as above"}, {"step": "Ru(CO)3* → Ru(CO)2* + CO*", "values": "as above"}, {"step": "Ru(CO)2* → Ru(CO)* + CO*", "values": "as above"}, {"step": "Ru(CO)* → Ru* + CO*", "values": "as above"}, {"step": "CO* → CO(g)", "times": "3", "values": "as above"}, {"step": "2 H* → H2*, with no saddle by assumption", "values": "as above"}, {"step": "H2* → H2(g)", "values": "as above"}, {"step": "Ru* → Ru(s)", "values": "as above"}]}, "by_thermodynamics": {"about": "Each reactant's most favourable overall reaction by itself or with the film, whatever its rate, among the calculated solids and this network's gases, by rev-vdW-DF2's free energy at 300 °C.", "Ru(chd)(CO)3": {"reaction": "Ru(chd)(CO)3(g) → Ru(s) + 11/2 C(s) + 3/2 CO2(g) + 2 CH4(g)", "electronic energy, and free energy at 200, 300 and 400 °C with each gas at 1 bar, in eV": {"rev-vdW-DF2": [-3.62, -4.99, -5.26, -5.51], "r²SCAN+rVV10": [-3.72, -5.1, -5.36, -5.61], "optB88-vdW": [-3.59, -4.96, -5.23, -5.48], "RPBE": [-2.92, -4.29, -4.55, -4.81]}, "agreement": "The functionals agree on the sign at 300 °C, where they differ by up to 0.81 eV, or 16% of its mean size."}, "O3": {"reaction": "3/2 Ru(s) + O3(g) → 3/2 RuO2(s)", "electronic energy, and free energy at 200, 300 and 400 °C with each gas at 1 bar, in eV": {"rev-vdW-DF2": [-6.59, -5.51, -5.3, -5.09], "r²SCAN+rVV10": [-7.4, -6.32, -6.11, -5.9], "optB88-vdW": [-7.05, -5.96, -5.75, -5.54], "RPBE": [-5.23, -4.15, -3.94, -3.73]}, "agreement": "The functionals agree on the sign at 300 °C, where they differ by up to 2.17 eV, or 41% of its mean size."}, "H2": "none"}, "decomposition_in_the_gas": {"method": "Single points in Gaussian bases in our DFT code, on PBE0-D3(BJ) structures, for the single steps that a search with the learned potential OrbMol-v2 found likeliest. Saddles have transition-state theory's rates, and bonds that break without one a ceiling, from rejoining at every collision. The rates are for 10 Pa of the vapour in 100 Pa of N2, and are forward ones alone, so less is lost where the products rejoin. Surfaces, chains and routes of several steps aren't counted, and can be far faster. Against 5 measured rates of silanes' and aluminium alkyls' eliminations at high pressure, the rates were off by a mean factor of 18.1 in ωB97M-V, 19.8 in PBE0-D3(BJ) and 86.0 in r²SCAN-D4. As free-energy barriers, in ωB97M-V, 8 differences between them of over 0.2 eV (0.68 on average) were 29% off, and 100% had the right sign. So ωB97M-V missed our pass mark (tenfold, with differences under 50% off and 85% right in sign). No transition metal's rate was checked, nor the slowing at low pressure. These rates aren't in the simulation.", "Ru(chd)(CO)3": {"fastest_at_400_°C": "Ru(chd)(CO)3 → Ru(chd)(CO)2 + CO", "doubts": ["A cyclic diene can pass its hydrogens to the metal and on to another ligand, or lose them as H2, in several steps, which the total lacks."], "log10 of a ceiling on the calculated channels' forward rate per second at 200, 300 and 400 °C": {"ωB97M-V": [0.9, 4.0, 5.7], "PBE0-D3(BJ)": [-1.1, 2.3, 4.6], "r²SCAN-D4": [-1.6, 1.9, 4.3], "ωB97M(2)": [-0.6, 2.7, 4.9], "CCSD(T)": [0.6, 3.7, 5.6]}}, "O3": {"fastest_at_400_°C": "O3 → O2 + O", "log10 of a ceiling on the calculated channels' forward rate per second at 200, 300 and 400 °C": {"ωB97M-V": [0.5, 1.8, 2.7], "PBE0-D3(BJ)": [0.5, 1.8, 2.7], "r²SCAN-D4": [-1.4, 0.2, 1.4], "ωB97M(2)": [0.3, 1.6, 2.5], "CCSD(T)": [-1.6, 0.1, 1.3]}}, "H2": {"fastest_at_400_°C": "H2 → 2 H", "log10 of a ceiling on the calculated channels' forward rate per second at 200, 300 and 400 °C": {"ωB97M-V": [-39.8, -31.6, -25.8], "PBE0-D3(BJ)": [-38.0, -30.1, -24.5], "r²SCAN-D4": [-39.4, -31.3, -25.6], "ωB97M(2)": [-39.8, -31.6, -25.8], "CCSD(T)": [-40.2, -31.9, -26.1]}}}}, "simulated_growth": {"about": "Simulated every 25 °C. Growth is the metal's atoms a nm² in the last cycle, and counts from 0.15. It's unlimited, as in chemical vapour deposition, if it's over 30 or if a dose of the precursor by itself still deposits over a quarter as much after 200 to 1,900 s of it, on the shared steps, which lack any traps or routes that this cycle's add. That deposit may then still be changing, by tenfold or more. What one reactant deposits otherwise is named at about that share, and etching is a net loss of the metal. Such rates assume an endless supply of gas. Self-limited growth needn't be saturated, since the cycle may clear the residues that stop a reactant by itself. A window is where growth is self-limited, the metal's share of the deposit is within 9 at.% of the film's, the precursor doesn't go on depositing with its residues, and no foreign solid is named. One is named only if it's favoured at the end of every dose (in unlimited growth, of the precursor's), among the elements and the incomplete set of compounds, nearly all binary, that were calculated. The face also has to hold over one atom a nm² of each of its foreign elements, even if only in whole ligands, so a solid may be favoured within a window too. Of several, the one that gains most for each of its atoms is named, though another may be more stable. All four functionals put every checked deposition from a halide, a carbonyl or RuO4 too far uphill, by about half of its enthalpy's mean size, so a lack of growth, or etching, may be false even where they agree.", "doubt": "As the precursor lands, a ligand already lets go of much of its hold on the metal, so its binding includes that, and its first barriers aren't those of the whole molecule. Whether a search finds such a form is partly chance, and can make similar precursors' binding differ by over 2 eV. The precursor's carbon has no sink in the model's main runs, so any that stays shuts the face, and limits the growth by assumption. A lack of deposition by the precursor alone, or a window's upper end, is therefore no sign that it's stable. In the other limit, if its carbon can also become graphite with no barrier, which may be too easy, the precursor alone first goes on depositing at 75 °C in rev-vdW-DF2. Only bare C atoms and chains become graphite, so any other fragments can jam the face, and delay that by over 100 K. RuO3 leaves as fast as its vapour pressure in the model allows at 650 °C in r²SCAN+rVV10. That rate is an upper bound, and the pressure can be several powers of ten off, so any etching, onset or end of growth there is unsure. Near or below the simulated amounts of O*, DFT's layers rebuild the face or react, so their saturation is unsure, and a real face may go on reacting. Whether rev-vdW-DF2 has a window rests on which adsorbates are assumed to crowd each other.", "rev-vdW-DF2": {"outcomes": {"50 to 75 °C": "self-limited growth", "100 to 275 °C": "unlimited growth", "300 to 650 °C": "unlimited growth, with solid C favoured"}, "°C": [100, 150, 200, 250, 300, 350, 400], "Ru in a cycle": [5.3, 89, 1700, 18000, 110000, 130000, 72000], "Ru from the precursor alone, with no sink for its carbon": [2.2, 86, 1700, 18000, 77000, 1.0, 0], "Ru from the precursor alone, if its residues can form solids, and its carbon graphite, with no barrier": [2.2, 86, 1700, 18000, 110000, 130000, 120000], "C left in broken ligands by its first dose": [0, 0, 0, 0.013, 0.65, 8.9, 18]}, "r²SCAN+rVV10": {"outcomes": {"50 °C": "no growth of Ru", "75 to 100 °C": "self-limited growth", "125 to 275 °C": "unlimited growth", "300 to 650 °C": "unlimited growth, with solid C favoured"}, "°C": [100, 150, 200, 250, 300, 350, 400], "Ru in a cycle": [3.8, 15, 300, 4000, 33000, 120000, 120000], "Ru from the precursor alone, with no sink for its carbon": [0.27, 12, 300, 4000, 30000, 73000, 0], "Ru from the precursor alone, if its residues can form solids, and its carbon graphite, with no barrier": [0.27, 12, 300, 4000, 32000, 120000, 120000], "C left in broken ligands by its first dose": [0, 0, 0, 0.0058, 0.08, 1.6, 11], "at_50_°C_where_the_cycles_give_no_growth": {"left_on_each_nm2": {"H*": 13, "O*": 8.8, "RuO(chd)*": 2.1, "OH*": 0.15}, "most_limiting_step": "H* + O* → OH*, in the dose and purge of H2. Its barrier on the bare face is 1.43 eV. Made ten times faster both ways, it raises the growth a few cycles later from 7.8e-05 to 0.47, the most of 2 tried that pile up no residue. Over the last 20 of 200 more cycles the mean growth is 0.4 with that haste, and 7.7e-05 without."}}, "optB88-vdW": {"outcomes": {"50 to 75 °C": "self-limited growth", "100 °C": "unlimited growth", "125 to 150 °C": "unlimited growth, with solid C favoured", "175 to 250 °C": "unlimited growth", "275 to 550 °C": "unlimited growth, with solid C favoured", "575 °C": "the equations couldn't be integrated", "600 to 650 °C": "unlimited growth, with solid C favoured"}, "°C": [100, 150, 200, 250, 300, 350, 400], "Ru in a cycle": [7.2, 160, 2900, 28000, 110000, 130000, 110000], "Ru from the precursor alone, with no sink for its carbon": [4.0, 160, 2900, 28000, 99000, 5.4, 0], "Ru from the precursor alone, if its residues can form solids, and its carbon graphite, with no barrier": [4.0, 160, 2900, 28000, 110000, 130000, 120000], "C left in broken ligands by its first dose": [0, 0, 0, 0, 0.21, 8.8, 18]}, "RPBE": {"outcomes": {"50 °C": "self-limited growth", "75 to 275 °C": "unlimited growth", "300 to 425 °C": "unlimited growth, with solid C favoured", "450 to 525 °C": "unlimited growth", "550 to 650 °C": "etching"}, "°C": [100, 150, 200, 250, 300, 350, 400], "Ru in a cycle": [19, 300, 2500, 15000, 31000, 6300, 690], "Ru from the precursor alone, with no sink for its carbon": [17, 300, 0.77, 0.23, 0.014, 0.14], "Ru from the precursor alone, if its residues can form solids, and its carbon graphite, with no barrier": [17, 300, 2400, 7400, 8000, 2100, 490], "C left in broken ligands by its first dose": [0, 0, 0.026, 0.67, 7.4, 5.7, 4.4]}, "rev-vdW-DF2, if every adsorbate crowds every other": {"50 to 225 °C": "no growth of Ru, with solid RuO2 favoured", "250 to 650 °C": "unlimited growth, with solid C favoured"}}, "one_simulated_cycle": {"about": "Cycle 17 of rev-vdW-DF2's simulation at 75 °C, on each nm². Only the largest amounts are given.", "doses": [{"dose": "Ru(chd)(CO)3", "gases_given_off_less_taken_up": {"H2(g)": 3.8, "Ru(chd)(CO)3(g)": -3.6, "C6H6(g)": 3.6, "CO(g)": 0.82}, "left_after_its_purge": {"CO*": 10, "O*": 6.3, "H*": 6.2}}, {"dose": "O3", "gases_given_off_less_taken_up": {"O2(g)": 31000000, "O3(g)": -20000000, "CO2(g)": 10, "H2O(g)": 2.1, "H2(g)": 0.03}, "left_after_its_purge": {"O*": 15, "H*": 1.8}}, {"dose": "H2", "gases_given_off_less_taken_up": {"H2(g)": -11, "H2O(g)": 8.6}, "left_after_its_purge": {"H*": 6.4, "O*": 6.3}}]}, "simulated_window_up_to_400_°C": {"rev-vdW-DF2": "50 to 75 °C", "r²SCAN+rVV10": "75 to 100 °C", "optB88-vdW": "50 to 75 °C", "RPBE": "50 °C", "agreement": "All have one, but no temperature is in all of them.", "rev-vdW-DF2, if every adsorbate crowds every other": "none", "what the precursor's own deposition leaves of each window if its carbon can also become graphite with no barrier": {"rev-vdW-DF2": "50 to 75 °C", "r²SCAN+rVV10": "75 to 100 °C", "optB88-vdW": "50 to 75 °C", "RPBE": "50 °C"}, "caveat": "Within rev-vdW-DF2's window, a long dose of the precursor by itself favours solid C. It might go on decomposing on that solid, which the model can't show, so a real window may end far lower.", "solids_within_a_cycle": "At 75 °C rev-vdW-DF2 favours solid RuO2 after O3, by 0.89 eV an atom. The model keeps such atoms on top, for another dose to remove, so a real film may be less pure, or that solid."}}